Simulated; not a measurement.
{"formula": "SrAlAmO4", "space_group": "I4mm", "property": "magnetic ground state among collinear orders", "method": {"name": "r²SCAN", "program": "dft", "known_error": "On compounds of Ce, Yb and the actinides in our tests, it told rightly whether a magnet has a net moment or is an antiferromagnet in 29 of 41, and gave moments to 30 of 43 that have no magnetic order."}, "notes": ["The moments are spins alone, and a site's is that within a sphere whose radius is about 0.4 of its atom's shortest bond.", "Nearly all the compounds of Am from which the hull is built are copies of like elements' compounds, so a missing competing phase is likelier than usual.", "A partly filled 5f shell has several states in r²SCAN, and a calculation can end in one that is up to 0.1 eV per atom above the lowest, with another gap and another ranking of the magnetic orders. In our tests against measurement, r²SCAN bound trivalent americium too weakly, by about 0.8 eV for each Am atom, and tetravalent by 0.4. So it can make americium divalent where it really isn't.", "The moments on americium are the spins alone, without the orbital moment. In trivalent americium, the usual kind, the orbital moment cancels the spin, so americium may really have no moment.", "r²SCAN puts the filled 5f levels of americium too high and the empty ones too low, so the real gap may be much wider than r²SCAN's, as it was by 1.5 to 2 eV in our tests of three dioxides."], "caution": "Some of these results are doubtful; see the notes after them.", "structure": {"cell": {"a": 3.73, "c": 12.337}, "sites": [["Sr", "2a", 0, 0, 0], ["Al", "2a", 0, 0, 0.3599], ["Am", "2a", 0, 0, 0.7148], ["O", "2a", 0, 0, 0.1969], ["O", "2a", 0, 0, 0.5224], ["O", "4b", 0, 0.5, 0.3511]], "relaxed_in": "r²SCAN", "starting_structure": "a guess, made by putting other elements into another crystal's structure, with its cell estimated from like compounds, by learned potentials and a fit to DFT's volumes"}, "values": {"magnetic_order": "antiferromagnetic", "kind_of_order_is_decided_in_this_method": true, "net_moment_μB_per_formula_unit": 0.0, "site_moments_μB": {"Am": [5.44, -5.44]}}, "ground_state": {"method": "r²SCAN", "program": "dft", "energy_above_hull_meV_per_atom": 18}, "notes_on_the_results": {"notes": ["By their coarse meshes of k-points, the list's energies can be several meV off.", "Spins are opposed in all of the Am–Am pairs at 3.73 Å and in none at 5.27 Å. The spins form alternating (110) layers, 2.6 Å apart. The pairs that O bridges at over 140° are Am–O–Am at 5.27 Å (170°), all parallel.", "This is the lowest state found from five collinear starts. The list's distances and energies, per Am, are from rougher runs with fewer k-points, on the structure relaxed from parallel spins. With the two compared states relaxed and with the full k-points, this state lies 13.7 meV per Am below parallel spins. In the list, the states at 0 and +1.2 are metals.", "In its magnetic order, a distortion strains the crystal by up to 0.7%, which is averaged out in the structure that is given. Before that averaging, Am has 9 O at 2.37 to 2.67 Å.", "Its bands and formation energy have no values with spin–orbit coupling, since the further runs for that didn't find the crystal's gap again, even without the coupling.", "The sizes of their spin moments in μB with the coupling, and in brackets without it, are: Am 5.25 (5.44)."]}}